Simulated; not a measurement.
{"formula": "Hf3O3N2", "space_group": "Cm", "property": "point defect", "of": {"defect": "C on O's site", "site": ["O", "2a", 0.1095, 0, 0.1823]}, "method": {"name": "HSE06 supercell at one k-point, with the atoms held where r²SCAN left them after a search in PBEsol, and corrected for its size", "program": "VASP 6.6.1, with our DFT code for the band gap and the permittivities, and pydefect 0.10.1 for the correction"}, "notes": ["The remaining notes are on the crystal's structure and ground state.", "The gap in r²SCAN is typically 20 to 30% too narrow, by our tests."], "caution": "Some of these results are doubtful; see the notes after them.", "structure": {"cell": {"a": 10.568, "b": 3.988, "c": 10.609, "beta": 90.64}, "sites": [["Hf", "2a", 0, 0, 0], ["Hf", "2a", 0.0063, 0, 0.3844], ["Hf", "2a", 0.055, 0, 0.6908], ["Hf", "2a", 0.6798, 0, 0.1912], ["Hf", "2a", 0.7188, 0, 0.4992], ["Hf", "2a", 0.7263, 0, 0.8844], ["O", "2a", 0.1095, 0, 0.1823], ["O", "2a", 0.5532, 0, 0.0202], ["O", "2a", 0.6149, 0, 0.6883], ["O", "2a", 0.8179, 0, 0.3276], ["O", "2a", 0.9054, 0, 0.8198], ["O", "2a", 0.9073, 0, 0.5551], ["N", "2a", 0.1588, 0, 0.8652], ["N", "2a", 0.1623, 0, 0.5205], ["N", "2a", 0.5637, 0, 0.3606], ["N", "2a", 0.8168, 0, 0.0552]], "relaxed_in": "r²SCAN", "starting_structure": "a calculated one from the Alexandria database"}, "values": {"host_band_gap_eV": 4.55, "stable_charges": [4, -2], "further_charges_may_be_stable": true, "transition_levels": [{"charges": "+4/-2", "above_valence_band_eV": 2.03, "below_conduction_band_eV": 2.52}]}, "ground_state": {"method": "r²SCAN", "program": "our DFT code", "energy_above_hull_meV_per_atom": 58, "magnetic_order": "none"}, "notes_on_the_results": {"notes": ["Charges from +4 to −2 were calculated, in a supercell of 80 atoms whose images lie 10.6 Å apart. There, at one mean-value k-point, away from Γ, VASP relaxed 27 defect structures with PBEsol, and then, with r²SCAN, the best at each charge that the defect held. A relaxation stops, often at its first step in the second functional, once it is predicted to gain under 4 meV more in the first or 8 meV in the second, and that gain is counted. One that runs out of steps may have up to 50 meV left. The size correction (after Kumagai and Oba) uses a static permittivity of 13 to 22 by axis. Of three sites it is on the one that is lowest at a charge of −2, by 0.32 and 1.35 eV in PBEsol. Its other charges were started only there, and on another site its levels may differ. Of the six sites that O has, only three were calculated.", "VASP then ran HSE06 on eight of the defect's structures and on the perfect cell, with the atoms held. Those are the states that were stable in r²SCAN or might become so, and the hybrid hasn't tested any other charge. The valence-band top is the perfect cell's highest level, moved by r²SCAN's step from its k-point to the true top, and the gap of 4.5 eV is HSE06's by our DFT code. These values leave out spin–orbit coupling, which narrows the ground state's gap by 0.02 eV.", "As the Fermi level rises through the gap, the defect's charge goes from +4 to −2. (+4/−2) lies 2.03 eV above the valence-band top and 2.52 eV below the conduction-band bottom. It takes more than one electron at once (negative U), and there the charge +3 lies 0.25 eV higher, +2 lies 0.51 eV higher, +1 lies 1.11 eV higher, 0 lies 1.25 eV higher and −1 lies 0.40 eV higher.", "Counting from the valence-band top, the study from r²SCAN's energies, in the same gap, has (+4/−2) at 1.92 eV.", "At a charge of −2, it has 4 Hf at 2.10 to 2.22 Å, where O had 4 Hf at 2.13 to 2.42 Å. At a charge of +4, it has 2 N at 1.33 Å, where O had 4 Hf at 2.13 to 2.42 Å (of which 4 Hf are now 2.61 to 4.44 Å away), and lies 2.1 Å off the site, and 2 N atoms have moved 0.8 Å off their sites.", "No charge more positive than +4 was calculated, though it may reach one, so a level may be missing. At a charge of +4 it has moved so far that it is really an interstitial beside a vacancy. Only the nearest neighbours are listed, so longer bonds may be left out.", "HSE06 often makes so wide a gap too narrow, by a few tenths of an eV or, in the widest, by over 2 eV, so levels may lie further from one edge or both than is given, and one just inside the true gap may be missed.", "The remaining notes are on the crystal's structure and ground state.", "The crystal lies 58 meV per atom above another structure of this formula, one from our own calculations in space group Cmc2_1."], "on_the_method": {"known_error": "Only two deep acceptors' levels were checked, which were 0.06 and 0.13 eV deeper than measured."}}, "run_times": {"this_property": ["Our DFT code, r²SCAN single point (16 atoms, 48 k-points): 26 s on 4 vCPUs (Intel Xeon).", "Our DFT code, HSE06 single point with band energies (16 atoms, 24 k-points, bands at 5 k-points): 3.0 min on 16 vCPUs (Intel Xeon).", "Our DFT code, r²SCAN single point with band energies (16 atoms, 96 k-points, bands at 4 k-points): 47 s on 4 vCPUs (Intel Xeon).", "Our DFT code, r²SCAN DFPT Γ-point phonons, permittivity and Born charges with their ground state (16 atoms, 48 k-points, further k-points of its own for the field's response): 94 s on 16 vCPUs (Intel Xeon).", "pydefect, finite-size charge corrections, 41 runs: 1 to 5 s each on 4 vCPUs, summing to 96 s.", "Its runs, timed or not, include those on the perfect crystal, and the semilocal search for the defect's structures."]}}